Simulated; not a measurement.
{"formula": "Ti6CrSb2", "space_group": "P-62m", "property": "magnetic moments under pressure", "method": {"name": "r²SCAN, from cells of slightly less and more volume with the shape and atoms relaxed, at 0 K", "program": "dft", "known_error": "In our tests of r²SCAN on three strongly magnetic metals, the net moment's fall with pressure was within 12% of the measured one in two of them, but three times too small in YFe₂, and in 29 crystals whose d ln m/d ln V was 1 or more, another meta-GGA found no magnetic order in half, and typically differed by a factor of two in the rest."}, "notes": ["The values leave out spin–orbit coupling.", "The remaining notes are on the crystal's structure and ground state.", "r²SCAN puts the magnetic metals Cr, Fe and Co too low in energy beside many of their compounds, so one that has been made can seem unstable, most of all where that element is among its competing phases.", "r²SCAN can give a metal moments that are too large, or that the real one lacks, and can choose the wrong order."], "structure": {"cell": {"a": 7.295, "c": 3.479}, "sites": [["Ti", "3f", 0.3878, 0, 0], ["Ti", "3g", 0.7589, 0, 0.5], ["Cr", "1a", 0, 0, 0], ["Sb", "2d", "1/3", "2/3", 0.5]], "relaxed_in": "r²SCAN", "starting_structure": "a calculated one from the Alexandria database"}, "values": {"log_moment_slope_with_log_volume": 6.6, "hydrostatic_bulk_modulus_GPa": 104}, "ground_state": {"method": "r²SCAN", "program": "dft", "energy_above_hull_meV_per_atom": 80, "magnetic_order": "antiferromagnetic"}, "notes_on_the_results": {"notes": ["With 2% less and more volume (steps of 0.02 in ln V), and the shape and atoms relaxed, in the same magnetic order, the pressure changes by +2.18 and −1.99 GPa, which is a bulk modulus of 104 GPa. Each 1% of volume changes a by 0.21% and c by 0.58%.", "The integral of the spin density's size, which is 0.40 μB per atom, changes by −12.74% when squeezed and by +13.67% when stretched, so d ln m/d ln V is 6.60.", "The remaining notes are on the crystal's structure and ground state.", "The crystal's relaxation began in space group Amm2 with 9 atoms in the primitive cell, and ended within 0.03 Å of the higher symmetry of space group P-62m."]}, "run_times": {"this_property": ["r²SCAN relaxation in a fixed cell, 7 runs (18 atoms, 270 k-points, spin-polarised): from 2.6 min to 4.1 min (both of those: 3 steps) on 16 vCPUs (Intel Xeon), summing to 25 min."]}}